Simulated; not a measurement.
{"step": "Ta(NH2)Br2* → Ta(NH2)Br* + Br*", "face": "ε-TaN(10-11)", "about": "Part of a network of reactions for the thermal atomic layer deposition of TaN on itself. The slab was cut from the crystal at rev-vdW-DF2's lattice (a = 5.210, c = 2.913 Å), and is 9.2 Å thick, with its lowest 58% of atoms held and N outermost. In rev-vdW-DF2 it had the lowest surface energy of 12 endings with the film's own formula, of 4 low-index faces that aren't polar, each in its smallest cell. In rev-vdW-DF2's tests of this slab with Cl, CO and an adatom, a finer k-mesh than the energies' moved an energy of adsorption by up to 0.02 eV (0.7%), a wider cell (where the site was the same) by 0.006 eV (0.3%), and more held layers by 0.03 eV (1.1%), where the percentages are of those energies' mean size. Vibrations are taken on a rigid slab, so by the reduced mass the stretch of a bond to one of its N, other than H's, can be a quarter or more too low. The film is taken to be this form of the crystal, though it may grow in another, or be amorphous.", "method": "Plane-wave PAW DFT in our DFT code. rev-vdW-DF2 made the structures and vibrations, from starts that learned potentials proposed, and r²SCAN+rVV10, optB88-vdW and RPBE are single points on those structures. optB88-vdW is close kin to rev-vdW-DF2, so their agreement shows little, and RPBE has no dispersion, so it binds large fragments too weakly. A star marks what is adsorbed. Each fragment is alone in its cell on a clean face, where a film that grows is crowded and rough. Energies are electronic, with no zero-point energy unless they say so. The slab is Ta48N48, with its lowest 56 atoms held, in a cell of 1.12 nm² by 25 Å, with a dipole correction. Its k-mesh is 2×2 shifted for structures and 3×3 shifted for energies, which are extrapolated from a Gaussian smearing of 0.2 eV. Each energy had a search for lower electronic states. rev-vdW-DF2's also tested for a magnet, and the other methods have spin only where it found one. Wavenumbers are with the slab held still, so by the reduced mass the stretch of a bond to one of its atoms is too low, by up to about half where that atom is much the lighter. Reactants and products are each at their lowest found, and apart, from runs that aren't among those timed here. Atoms count as bonded within 1.22 times the sum of their covalent radii plus 0.1 Å, and hollows of different stacking aren't told apart.", "search": "The learned potential PET-MAD began 18 scans and 40 guesses with the bonds half made, and refined the lowest, which it also tried at 24 other places. Another learned potential climbed from 32 copies of the lowest tops. DFT tried 2 of the lowest paths, and a lower one may exist. Moves between sites and conformers are taken to be faster than the step. One calculator jumped between all these structures, which is the likely cause of any warning on its trajectory's energy.", "known_errors": ["Against 15 barriers of small molecules on Ru, Rh, Ir and NiAl, derived from measurements (three are those of functionals that match molecular beams, one of them RPBE), the mean absolute error was 0.41 eV (46% of the mean size) in rev-vdW-DF2, 0.50 (55%) in r²SCAN+rVV10, 0.35 (39%) in optB88-vdW and 0.16 (18%) in RPBE. On average rev-vdW-DF2 put the 7 from the gas 0.56 eV (77%) too low, the 5 splittings on the surface 0.29 eV (31%) too low and the 3 recombinations 0.28 eV (22%) too high. In rev-vdW-DF2, 29 differences between them of over 0.2 eV (0.87 on average) were 58% off, and 86% had the right sign. So rev-vdW-DF2 missed our pass mark (0.2 eV and 25%, with differences under 50% off and 85% right in sign). RPBE met it. Trends between faces are barely tested. No measured case had a halogen, a precursor or a large ligand, or was on Mo or a silicide.", "In all 26 whole reactions that were checked against tabulated enthalpies (of metal halides, carbonyls and RuO₄), all four methods put the way from the gaseous precursor to the film too far uphill, by a mean 1.6 to 1.9 eV a molecule (47% to 57% of the mean size). Their spread doesn't show this error, and how it's shared among the steps is unknown.", "A random 162 steps were searched again on PET-MAD alone, about three times as hard and from another seed. In rev-vdW-DF2 its top was over 0.1 eV lower (about 14% of a typical barrier) in 24, and that much higher in 11. Only 10 of the lower ones were converged saddles that lead to the products, and those were at most 0.5 eV lower.", "As a test of the program alone, VASP made r²SCAN+rVV10 single points on the same structures for 1099 steps of smaller fragments without spin. Its barriers differed from our DFT code's by a mean 0.004 eV (0.6% of their mean size), and by at most 0.03."], "outcome": "The top is a saddle that was converged on DFT's forces, with a negative curvature along its mode. DFT relaxations from its two sides gave the structures before and after it. Those could stop at 0.05 eV/Å, so either may be a shelf and no true minimum.", "top_above_the_reactants_eV": {"rev-vdW-DF2": 0.04, "r²SCAN+rVV10": 0.04, "optB88-vdW": 0.09, "RPBE": 0.01, "range": "0.08 eV, of values near zero (0.05 eV without RPBE)"}, "reaction_energy_eV": {"rev-vdW-DF2": -0.61, "r²SCAN+rVV10": -0.61, "optB88-vdW": -0.56, "RPBE": -0.68, "range": "0.12 eV, 20% of their mean size (0.05 eV without RPBE)", "signs": "agree"}, "rates": {"about": "By transition-state theory, at kT/h over the highest in free energy of the top and the two sides, with no tunnelling, diffusion or count of equivalent paths. Where two fragments meet, a constant is per site, and is to be multiplied by both coverages. The adsorbate's atoms vibrate harmonically on a rigid slab, with imaginary modes and those under 50 cm⁻¹ raised to that, which understates the entropy of what is loosely bound.", "°C": [200, 300, 400], "forward": {"rev-vdW-DF2_zero_point_change_to_the_top_eV": 0.01, "rev-vdW-DF2_prefactor_over_the_top_at_300_°C_per_s": "1.1e+12", "log10_rate_constant_per_s": {"rev-vdW-DF2": [11.5, 11.6, 11.7], "r²SCAN+rVV10": [11.5, 11.6, 11.7], "optB88-vdW": [11.0, 11.2, 11.3], "RPBE": [11.9, 11.9, 11.9], "range": [0.9, 0.7, 0.6], "range_without_RPBE": [0.5, 0.4, 0.4]}}, "backward": {"rev-vdW-DF2_zero_point_change_to_the_top_eV": 0.01, "rev-vdW-DF2_prefactor_over_the_top_at_300_°C_per_s": "1.1e+12", "log10_rate_constant_per_s": {"rev-vdW-DF2": [5.0, 6.2, 7.1], "r²SCAN+rVV10": [5.0, 6.2, 7.1], "optB88-vdW": [5.0, 6.2, 7.1], "RPBE": [4.6, 5.9, 6.8], "range": [0.4, 0.3, 0.3], "range_without_RPBE": [0.0, 0.0, 0.0]}}}, "in_rev-vdW-DF2": {"apart": {"Ta(NH2)Br2*": "Ta to 1 N and 3 Ta; Br to 1 Ta; N to 1 Ta", "Ta(NH2)Br*": "Ta to 2 N and 4 Ta; N to 1 Ta", "Br*": "Br to 2 Ta"}, "along_the_path": {"before": {"eV_against_the_top_on_the_structures_mesh": -0.04, "parting_Ta1–Br2_Å": 2.71, "bonded": "Ta to 2 N and 4 Ta; Br to 1 Ta; N to 1 Ta"}, "top": {"eV_against_the_top_on_the_structures_mesh": 0.0, "parting_Ta1–Br2_Å": 3.02, "bonded": "Ta to 2 N and 4 Ta; Br to 1 Ta; N to 1 Ta"}, "after": {"eV_against_the_top_on_the_structures_mesh": -0.74, "parting_Ta1–Br2_Å": 4.33, "bonded": "Ta to 2 N and 4 Ta; Br to 2 Ta; N to 1 Ta"}}, "at_the_top": {"bonds_to_the_slab_Å": {"Ta1–N(s)": [1.99, 2.11], "Ta1–Ta(s)": [2.86, 3.03, 3.1, 3.43], "Br2–Ta(s)": [2.68], "N4–Ta(s)": [2.17]}, "own_bonds_Å": {"Ta1–Br2": 3.02, "Ta1–Br3": 2.49, "Ta1–N4": 2.17, "N4–H5": 1.03, "N4–H6": 1.02}, "bader_charge_e": 0.06, "bader_charges_e": {"Ta1": 1.74, "Br2": -0.59, "Br3": -0.56, "N4": -1.29, "H5": 0.37, "H6": 0.38}, "work_function_eV": {"clean": 4.28, "with_it": 4.57}, "d_band_centre_of_the_bonded_atoms_when_clean_eV": 0.95, "largest_move_of_a_slab_atom_Å": 0.18, "wavenumbers_cm-1": "32i 31 50 60 109 130 145 164 220 242 400 490 632 712 786 1485 3331 3452", "structure_Å": "Ta1 0.00 0.00 1.09; Br2 1.04 2.76 1.76; Br3 -0.88 -0.33 3.40; N4 2.10 -0.17 1.62; H5 2.48 0.54 2.25; H6 2.35 -1.09 1.96; Ta(s) -1.60 0.27 -1.27; Ta(s) 0.29 2.84 -0.81; Ta(s) 0.35 -2.39 -0.86; N(s) 0.50 0.77 -0.81; Ta(s) 2.59 0.11 -0.48; N(s) -1.16 -1.31 0.15"}}, "run_times": ["a search for a fragment's poses with the learned potential PET-MAD (102 atoms): 582 s on 16 vCPUs (Intel Xeon).", "a search for a step's saddles with the learned potential PET-MAD (102 atoms): 643 s on 16 vCPUs (AMD EPYC).", "rev-vdW-DF2 search for a saddle and its ends in our DFT code, with the learned potential PET-MAD choosing the steps (102 atoms): 1,867 s on 16 vCPUs (Intel Xeon).", "rev-vdW-DF2 relaxation of a slab in our DFT code (96 atoms): 72 s on 16 vCPUs (AMD EPYC).", "rev-vdW-DF2 single point on a slab in our DFT code, with a search for lower electronic states, 3 runs (96 to 102 atoms): 51 to 1,028 s each on 16 vCPUs (AMD EPYC, Intel Xeon).", "r²SCAN+rVV10 single point on a slab in our DFT code, with a search for lower electronic states, 2 runs (96 to 102 atoms): 514 to 700 s each on 16 vCPUs (Intel Xeon).", "optB88-vdW single point on a slab in our DFT code, with a search for lower electronic states, 2 runs (96 to 102 atoms): 78 to 202 s each on 16 vCPUs (AMD EPYC, Intel Xeon).", "RPBE single point on a slab in our DFT code, with a search for lower electronic states, 2 runs (96 to 102 atoms): 153 to 210 s each on 16 vCPUs (Intel Xeon).", "searches for saddles and their ends with a learned potential, and not DFT (102 atoms): 30 s on one shared H100.", "rev-vdW-DF2 force constants of an adsorbate by finite differences in our DFT code (102 atoms): 2,590 s on 16 vCPUs (Intel Xeon)."]}